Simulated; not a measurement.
{"material": "amorphous Si₅₂N₂₃H₁₈B₇ at 2.011 g/cm³", "nominal_atomic_percent": {"B": 7.0, "H": 18.0, "N": 23.0, "Si": 52.0}, "how_its_cells_were_made": "Learned potentials (NEPs) cooled 6 melts of about 114 atoms (starting temperature 3000 to 3400 K) at 6.5 to 28 K/ps, at the stated density. Of several coolings of each, the amorphous one of lowest energy was annealed by the learned potential PET-MAD. The amorphous ones were 4 from NEP89 and 2 from the NEP fitted to PBEsol. VASP, in r²SCAN+rVV10 without spin, then relaxed each glass's atoms at 0 K. Springs hindered gas molecules from forming while it was hot. The density is an input. So fast a quench leaves far more dangling bonds than a real film has, and the composition may really crystallise or unmix.", "cell": "Number 4 of 6. One cell's values scatter about the glass's.", "atoms_in_the_cell": {"B": 8, "H": 21, "N": 27, "Si": 60}, "structure": {"method": "A learned potential's quench, last relaxed in r²SCAN+rVV10 by our DFT code.", "cubic_cell_side_angstrom": 12.148, "positions_angstrom": {"B": [[10.57, 4.13, 5.95], [7.25, 0.34, 10.45], [8.08, 10.33, 2.97], [8.88, 3.39, 2.73], [6.13, 11.93, 2.62], [6.1, 10.33, 4.64], [6.05, 1.24, 0.46], [7.38, 0.86, 6.75]], "H": [[8.38, 3.78, 11.93], [5.68, 7.62, 0.68], [9.95, 1.61, 0.35], [2.21, 3.1, 0.6], [6.76, 4.65, 1.02], [10.0, 3.32, 2.26], [7.46, 7.97, 7.7], [0.81, 10.3, 5.33], [8.04, 3.16, 1.9], [9.1, 8.9, 6.35], [7.5, 0.61, 9.32], [11.0, 8.89, 7.44], [6.51, 9.68, 0.47], [8.29, 1.53, 7.18], [4.48, 4.4, 5.6], [2.87, 5.57, 4.16], [11.42, 7.63, 6.05], [10.94, 1.21, 3.31], [11.51, 9.58, 4.28], [7.11, 11.96, 7.27], [7.34, 4.86, 9.17]], "N": [[7.79, 11.27, 11.01], [6.75, 10.83, 3.39], [8.62, 10.65, 1.64], [5.06, 11.03, 5.4], [10.56, 7.3, 3.64], [6.42, 1.3, 11.18], [6.66, 1.31, 5.63], [10.75, 3.69, 7.27], [8.71, 2.45, 3.96], [8.9, 9.52, 3.85], [6.58, 9.11, 5.21], [4.41, 5.37, 0.27], [3.83, 1.45, 5.58], [5.24, 0.63, 3.31], [5.33, 2.42, 1.04], [0.81, 3.87, 2.69], [5.85, 3.14, 3.71], [7.2, 4.31, 5.41], [1.57, 0.37, 4.12], [6.41, 0.06, 1.21], [0.45, 5.68, 4.78], [3.19, 2.35, 2.97], [1.72, 3.14, 5.23], [11.13, 3.35, 4.84], [9.95, 5.42, 5.62], [7.77, 7.0, 5.04], [8.68, 5.1, 3.09]], "Si": [[7.37, 5.83, 2.04], [12.14, 8.83, 8.39], [4.59, 7.12, 11.93], [1.73, 3.28, 7.01], [11.82, 2.3, 7.6], [4.53, 6.94, 6.7], [5.18, 0.55, 5.04], [5.33, 7.27, 9.71], [1.91, 7.7, 7.67], [9.3, 4.88, 11.55], [0.13, 5.41, 9.97], [4.88, 2.18, 2.71], [10.27, 1.89, 4.45], [5.83, 2.74, 10.39], [2.37, 3.52, 2.03], [8.4, 5.43, 4.9], [2.81, 8.17, 5.56], [7.21, 2.68, 4.7], [10.76, 1.87, 9.67], [2.33, 11.77, 7.45], [3.88, 10.21, 6.46], [1.96, 5.39, 8.34], [7.34, 10.91, 0.51], [0.08, 11.56, 0.79], [0.49, 3.99, 4.37], [10.12, 6.1, 2.45], [3.55, 5.52, 1.83], [5.46, 3.98, 0.16], [9.92, 8.71, 11.62], [11.34, 1.64, 11.92], [12.12, 5.07, 1.69], [6.07, 7.47, 5.09], [11.58, 4.08, 11.82], [7.62, 7.92, 9.19], [8.78, 10.1, 10.04], [1.7, 11.51, 2.61], [10.52, 11.82, 8.7], [0.87, 11.77, 5.57], [8.93, 6.86, 0.62], [8.59, 5.67, 9.43], [10.3, 10.14, 1.29], [10.95, 0.49, 6.36], [0.71, 10.92, 9.11], [5.07, 3.1, 8.36], [1.79, 6.63, 4.1], [3.16, 9.8, 2.62], [1.6, 6.86, 1.74], [8.24, 8.67, 5.17], [10.5, 9.03, 3.36], [3.46, 1.72, 7.29], [11.82, 7.88, 10.49], [4.34, 5.37, 8.5], [11.15, 6.56, 5.09], [2.54, 1.8, 4.47], [5.61, 4.57, 4.64], [10.39, 4.32, 8.85], [5.35, 6.37, 3.17], [2.68, 8.64, 0.58], [4.07, 8.63, 8.26], [1.03, 9.84, 11.34]]}}, "density": {"method": "It's an input.", "g_per_cm3": 2.01}, "pressure": {"method": "The static pressure at that density, in r²SCAN+rVV10 by our DFT code.", "known_error": "It was within 1.5 GPa of VASP's in 19 films. It depends on the quench, and isn't a prediction of a deposited film's stress.", "gpa": -2.2}, "thermal_conductivity": {"method": "Calculated by the harmonic theory of Allen and Feldman, in r²SCAN+rVV10 without spin, by our plane-wave PAW DFT code. That relaxed the cell's atoms again at its volume, to 0.003 eV/Å, and found its force constants by perturbation theory, at 500 eV and the k-point (¼, ¼, ¼). They were interpolated to 4×4×4 wavevectors, with the long-ranged forces of the Born charges. A mode's diffusivity sums its couplings to the others by the heat flux, and we gave that sum's delta function a Gaussian's standard deviation of 1.3 meV, which is four spacings of the lower half of the modes. The modes have Bose–Einstein statistics, and the structure is frozen at every temperature. Anharmonicity, the long free paths of sound waves, any electrons' heat and a film's interfaces are left out.", "known_error": "It failed its check, and can read far too low. For 17 films of silicon nitride, silicon and carbon at room temperature, it gave a median 0.7 of the measured value, and 0.4 to 1.0 for eight in ten. It told them apart no better than one constant does. Hydrogenated silicon came out at a third of the measured value, and a bulk diamond-like carbon at under a tenth. Three carbon films read 0.8 to 1.5 at room temperature, and 0.4 to 0.9 at 100 K.", "cautions": ["Some of these results are doubtful; see the notes after them."], "at_300_k_w_per_m_k": 0.586, "along_x_y_and_z_at_300_k_w_per_m_k": [0.572, 0.679, 0.507], "by_temperature_w_per_m_k": {"100 K": 0.323, "150 K": 0.438, "200 K": 0.51, "250 K": 0.555, "300 K": 0.586, "400 K": 0.623, "500 K": 0.643, "600 K": 0.656}, "notes_on_the_results": {"cautions": ["In this cell, halving or doubling the Gaussian changes the value at 100 K by 10%.", "It had an imaginary mode of 29.7 cm⁻¹ at Γ, and was pushed along that and relaxed again."]}}, "dielectric_response": {"method": "Perturbation theory in r²SCAN+rVV10 by our DFT code, on a shifted 2×2×2 mesh, with the ions' part from the harmonic modes at Γ. One soft mode can dominate that part in a cell.", "known_error": "These weren't checked against measurements, and defect levels in a quenched cell's gap can inflate them. In 16 cells the electronic constant was a median 7% above that of a method in VASP, and the static one 11%.", "electronic_dielectric_constant": 8.61, "static_dielectric_constant": 11.4, "mean_born_charges_e": {"B": 2.04, "H": -0.56, "N": -2.83, "Si": 1.2}}, "run_times": ["r²SCAN+rVV10 relaxation, perturbation theory with a field and Allen–Feldman sums in our DFT code (116 atoms): 3,562 s on 16 vCPUs (AMD EPYC)."]}